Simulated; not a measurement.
{"formula": "K2Hg(NO3)2", "space_group": "C2/m", "property": "refractive index and optical absorption", "method": {"name": "r²SCAN by independent particles, moved to HSE06's gap, without excitons, local fields, phonons or spin–orbit coupling", "program": "dft", "known_error": "In our tests on 54 crystals with direct gaps over 1.2 eV, it missed the refractive index measured below the gap by 3% on average, while Abbe numbers were about a quarter too high, and absorption near the edge was often only half the measured."}, "notes": ["Local fields would lower the index and the absorption most for light polarised perpendicular to its layers. In our tests on four layered semiconductors, that index less the one within the layers was 0.2 to 0.6 too high, so a large birefringence may be half the real one, and a small one many times too small or of the wrong sign. If p, d or f levels of Hg form a band edge, spin–orbit coupling mixes them, which can brighten a weak or forbidden transition, though not one that parity forbids.", "Coordinates of k are in the reciprocal axes of the conventional cell.", "The remaining notes are on the crystal's structure and ground state.", "The gap in r²SCAN is typically 20 to 30% too narrow, by our tests."], "values": {"refractive_index_at_long_wavelengths": 1.62, "electronic_permittivity": 2.61, "refractive_index_at_589_nm": 1.65, "refractive_index_at_589_nm_by_polarisation": {"along c": 1.5, "perpendicular to the bc plane": 1.7, "along b": 1.74}, "birefringence_at_long_wavelengths": 0.217, "birefringence_at_589_nm": 0.244, "abbe_number": 23, "onset_of_direct_absorption_at_1_per_μm_eV": 4.34, "onset_above_band_gap_eV": 0.29, "onset_of_direct_absorption_at_10_per_μm_eV": 4.38, "direct_absorption_at_589_nm_per_μm": 0, "efficiency_of_an_ideal_solar_cell_0.5_μm_thick_by_direct_absorption_percent": 0.0}, "structure": {"cell": {"a": 10.108, "b": 5.266, "c": 8.66, "beta": 108.79}, "sites": [["K", "4i", 0.1775, 0, 0.6512], ["Hg", "2a", 0, 0, 0], ["N", "4i", 0.5006, 0, 0.3289], ["O", "4i", 0.3704, 0, 0.2698], ["O", "8j", 0.0664, 0.2934, 0.3583]], "relaxed_in": "r²SCAN", "starting_structure": "a calculated one from the Alexandria database"}, "ground_state": {"method": "r²SCAN", "program": "dft", "energy_above_hull_meV_per_atom": 62, "magnetic_order": "none"}, "notes_on_the_results": {"notes": ["Every transition is moved up by 0.69 eV, which makes the least direct gap 4.31 eV, as in HSE06. The band gap in HSE06 is 4.05 eV, and without phonons nothing is absorbed between the two.", "The transition across r²SCAN's least direct gap, at the zone-boundary point k = (1, 0, −0.5), is forbidden or nearly so: its Kane energy 2|p|²/m is under 0.01 eV. The first transition at that point whose mean Kane energy is 1 eV or more lies 1.51 eV higher. But absorption is strong just above that gap, so the transition across the least direct gap doesn't describe the edge.", "The polarisations' onsets lie close together: their spread, from where one reaches 1 per μm to where all do, is 0.06 eV.", "Up to 11 eV, the mean ε₂, smoothed by 0.1 eV, has peaks of 1.3 at 4.8 eV, 6.9 at 6.4 eV, 3.1 at 7.5 eV and 0.80 at 9.4 eV.", "The onsets share the error of HSE06's gap. In our tests on crystals other than halides to which it gave 4 to 6 eV, HSE06 missed 14 measured band gaps by 0.4 eV on average, nearly always too narrow, and 28 edges of absorption by as much, either way."]}, "run_times": {"this_property": ["HSE06 single point with band energies (11 atoms, 30 k-points, bands at 10 k-points): 18 s on 16 vCPUs (Intel Xeon).", "r²SCAN single point with independent-particle optics (11 atoms, 72 k-points, 36-point k-mesh for the optics, 85 bands, k·p interpolation between the k-points): 34 s on 4 vCPUs (Intel Xeon).", "r²SCAN single point with independent-particle optics (11 atoms, 72 k-points, 1 k-point for the optics, 23 empty bands): 13 s on 4 vCPUs (Intel Xeon).", "Together these used 7.9 vCPU-minutes."]}}